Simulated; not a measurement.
{"formula": "C11H14N2OS", "space_group": "P-1", "property": "relaxed structure and formation energy", "method": {"name": "r²SCAN+rVV10", "program": "dft", "known_error": "On molecular and organic crystals with hydrogen in our tests, none with a Hubbard U, it put 14 formation energies 0.1 eV per atom below their measured enthalpies, and made volumes 5% too small, on average. Its competing phases and elements may have used any of our builds. Put on one zero, their energies agreed within 0.13 meV per atom in nine of ten, but about one magnetic run in fifty ended in another state."}, "notes": ["The hull is built from a list of measured and predicted phases of these elements, in the same method. Most of those were relaxed by a learned potential and then loosely by DFT, which in a few left the potential's cell as it was.", "The formation energy leaves out zero-point energy, which matters with so much hydrogen, and in our tests those of compounds rich in N–H bonds lay 0.06 to 0.19 eV per atom below their measured enthalpies.", "The cohesive energy is relative to free atoms, and not to free molecules.", "An organic compound can lie far above the hull and still keep, since its bonds change only over high barriers.", "The groups are judged by their atoms' distances, and leave out bonds to metals.", "A label such as C1 counts that element's sites, in the structure's order.", "The formation energy is relative to graphite, H₂ molecules, O₂ molecules, N₂ molecules and orthorhombic S₈.", "Our list of phases has no other structure of this formula, so none was compared.", "In a crystal of molecules, the gap in r²SCAN+rVV10 was typically 35 to 45% narrower than by G₀W₀ in our tests."], "values": {"formation_energy_eV_per_atom": -0.166, "energy_above_hull_meV_per_atom": 131, "cohesive_energy_eV_per_atom": 4.75, "band_gap_eV": 3.4, "gap_is_direct": false, "least_direct_gap_eV": 3.44, "density_g_per_cm3": 1.39, "volume_Å3_per_atom": 9.13, "magnetic_order": "none", "covalent_groups_of_non_metals_per_formula_unit": {"C11H14N2OS": 1}, "dimensions_of_bonding": 0, "is_polar": false, "nearest_neighbours_Å": {"H–N": 1.03, "C–H": 1.08, "C–O": 1.23, "C–N": 1.33, "C–C": 1.39, "C–S": 1.68}, "neighbours": {"C1, C2 and C4": "1 H at 1.08 to 1.09 Å and 2 C at 1.39 to 1.40 Å (C–C–C 121 to 122°)", "C3": "2 C at 1.39 and 1.40 Å and 1 N at 1.43 Å", "C5 and C7": "3 C at 1.39 to 1.50 Å", "C6": "2 N at 1.33 and 1.38 Å (116° apart) and 1 S at 1.68 Å", "C8, C9 and C10": "3 H at 1.09 to 1.10 Å and 1 C at 1.49 to 1.50 Å", "C11": "1 O at 1.23 Å, 1 N at 1.38 Å and 1 C at 1.50 Å", "H1, H2, H3, H4, H5, H7, H8, H9, H10, H12, H13 and H14": "1 C at 1.08 to 1.10 Å", "H6": "1 N at 1.03 Å, facing 1 S at 2.33 Å (N–H···S 166°)", "H11": "1 N at 1.03 Å, facing 1 O at 1.79 Å (N–H···O 137°)", "O": "1 C at 1.23 Å", "N1 and N2": "1 H at 1.03 Å and 2 C at 1.33 to 1.43 Å (C–N–C 125 to 128°)", "S": "1 C at 1.68 Å"}, "lowest_mixture_of_other_formulas": [{"formula": "(NH4)2S", "space_group": "Fm-3m", "share_of_atoms": 0.379, "formation_energy_eV_per_atom": -0.377, "structure_is_from": "OQMD"}, {"formula": "C", "share_of_atoms": 0.345}, {"formula": "CH4", "space_group": "I-43m", "share_of_atoms": 0.172, "formation_energy_eV_per_atom": -0.258, "structure_is_from": "the Materials Project"}, {"formula": "H2O", "space_group": "R-3", "share_of_atoms": 0.103, "formation_energy_eV_per_atom": -1.067, "structure_is_from": "the Materials Project"}], "energy_above_that_mixture_meV_per_atom": 131}, "structure": {"cell": {"a": 4.785, "b": 10.758, "c": 10.97, "alpha": 106.51, "beta": 100.29, "gamma": 93.13}, "sites": [["C", "2i", 0.0068, 0.0057, 0.2483], ["C", "2i", 0.0527, 0.7412, 0.6171], ["C", "2i", 0.1001, 0.2338, 0.2835], ["C", "2i", 0.1461, 0.9704, 0.6527], ["C", "2i", 0.1352, 0.1069, 0.2139], ["C", "2i", 0.1496, 0.3926, 0.1652], ["C", "2i", 0.1794, 0.8432, 0.5839], ["C", "2i", 0.3059, 0.0807, 0.1096], ["C", "2i", 0.3484, 0.8174, 0.4784], ["C", "2i", 0.3143, 0.32, 0.7835], ["C", "2i", 0.4388, 0.4352, 0.7522], ["H", "2i", 0.0301, 0.9059, 0.1955], ["H", "2i", 0.0677, 0.6407, 0.5645], ["H", "2i", 0.1372, 0.2693, 0.7049], ["H", "2i", 0.2407, 0.0511, 0.6273], ["H", "2i", 0.2073, 0.1148, 0.0289], ["H", "2i", 0.2331, 0.5412, 0.0906], ["H", "2i", 0.2364, 0.352, 0.8742], ["H", "2i", 0.2882, 0.8754, 0.4125], ["H", "2i", 0.3158, 0.7143, 0.4229], ["H", "2i", 0.3212, 0.9766, 0.0719], ["H", "2i", 0.4231, 0.393, 0.3248], ["H", "2i", 0.4746, 0.2539, 0.7968], ["H", "2i", 0.4228, 0.1568, 0.4811], ["H", "2i", 0.5215, 0.1321, 0.1452], ["O", "2i", 0.3265, 0.4708, 0.6602], ["N", "2i", 0.2412, 0.3432, 0.2611], ["N", "2i", 0.3088, 0.5036, 0.1649], ["S", "2i", 0.1436, 0.6698, 0.9519]], "relaxed_in": "r²SCAN+rVV10", "before_relaxation": {"source": "a measured one from the Crystallography Open Database", "space_group": "P-1", "cell": {"a": 5.031, "b": 10.933, "c": 11.057, "alpha": 105.71, "beta": 100.02, "gamma": 93.04}, "sites": [["C", "2i", 0.0232, 0.0151, 0.2521], ["C", "2i", 0.0341, 0.7382, 0.6204], ["C", "2i", 0.1145, 0.2365, 0.2829], ["C", "2i", 0.1253, 0.9608, 0.6521], ["C", "2i", 0.1492, 0.1131, 0.2169], ["C", "2i", 0.1584, 0.3929, 0.1644], ["C", "2i", 0.1578, 0.837, 0.5864], ["C", "2i", 0.313, 0.0853, 0.1136], ["C", "2i", 0.3219, 0.8109, 0.4827], ["C", "2i", 0.3391, 0.3237, 0.7898], ["C", "2i", 0.4554, 0.4364, 0.7568], ["H", "2i", 0.04, 0.9308, 0.2096], ["H", "2i", 0.0511, 0.654, 0.5777], ["H", "2i", 0.2038, 0.2737, 0.7187], ["H", "2i", 0.2053, 0.0289, 0.6312], ["H", "2i", 0.2259, 0.1127, 0.0425], ["H", "2i", 0.251, 0.5323, 0.1002], ["H", "2i", 0.2577, 0.3527, 0.8635], ["H", "2i", 0.2684, 0.8611, 0.4252], ["H", "2i", 0.2911, 0.7219, 0.4362], ["H", "2i", 0.3268, 0.9951, 0.0859], ["H", "2i", 0.395, 0.3817, 0.3093], ["H", "2i", 0.481, 0.2723, 0.8085], ["H", "2i", 0.4889, 0.1668, 0.4797], ["H", "2i", 0.4914, 0.1302, 0.1463], ["O", "2i", 0.3513, 0.4694, 0.665], ["N", "2i", 0.2489, 0.344, 0.2586], ["N", "2i", 0.3099, 0.5012, 0.161], ["S", "2i", 0.1212, 0.6667, 0.947]]}}, "measured": ["Measured at an unlisted temperature: a = 5.031 Å, b = 10.933 Å, c = 11.057 Å, α = 105.71°, β = 100.02° and γ = 93.04° (Gowda et al., Acta Crystallographica E, 2012; COD 2235749). The relaxed volume is 7.7% smaller. In the measured cell, the relaxed fractional coordinates put every atom but H within 0.17 Å of its measured place, and every H within 0.35 Å. A measured place of H is often rough, above all where it was found with X-rays, which hardly see H and put it too near the atom that it is bonded to."], "notes_on_the_results": {"notes": ["DFT reaches this structure both by itself and after a learned potential has taken the relaxation's first steps. No distortion of lower symmetry was looked for, except any that an order of spins or orbitals brings, so the crystal may be unstable against one.", "Its volume ends 8% smaller than in the measured structure from which it began. The calculation leaves out thermal and zero-point expansion.", "The strongest bonds, judged by their lengths, form separate C₁₁H₁₄ON₂S groups, and the shortest contact between those is H–S at 2.33 Å. Between atoms other than H it is N–S at 3.34 Å.", "No moments survive from a start with parallel spins.", "The band gap is indirect, from the zone-boundary point k = (0.5, 0.5, −0.5) to the zone-boundary point k = (0.5, 0, 0). The least direct gap lies at a point near k = (0.49, 0.3, −0.14). Here k is in the reciprocal axes of the conventional cell."]}, "run_times": {"relaxation_and_ground_state": ["The learned potential PET-MAD, first guess at the structure, which DFT may not use (58 atoms): 30 s on 4 vCPUs (AMD EPYC).", "r²SCAN+rVV10 single point, 2 runs (58 atoms, spin-polarised): 20 s (20 k-points) and 29 s (16 k-points) on 16 vCPUs (Intel Xeon).", "r²SCAN+rVV10 relaxation, 4 runs (58 atoms): from 22 s (16 k-points, 6 steps) to 45 s (16 k-points, 14 steps) on 16 vCPUs (Intel Xeon), summing to 2.2 min.", "r²SCAN+rVV10 single point with band energies, 2 runs (58 atoms, 20 k-points): 10 s (bands at 16 k-points) and 25 s (bands at 70 k-points) on 16 vCPUs (Intel Xeon).", "Together these used 60 vCPU-minutes."]}}